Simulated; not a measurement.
{"series": "on amorphous SiO₂ with 4.1 OH per nm²: first SiH₂L₂ binds at O–H and loses L as HL; and in this step the grafted group loses L as HL to another O–H", "what_changes": "the ligand L", "about": "These values are gathered from the members' own records, and the series may have further members that aren't given here. A pair of members is compared in the methods that have both. The methods disagree on it if two put it in opposite orders, each by more than any stated margin, and it's otherwise too close to tell if one is within that margin. Signs are counted likewise. A percentage is null where the mean size is within the margin. Agreement between methods doesn't show that they're right.", "quantities": [{"quantity": "the barrier from the lowest earlier minimum on the surface to the saddle, in eV", "methods_and_checks": ["Plane-wave PAW DFT on slabs in VASP 6.6.1, with no zero-point terms. A learned potential proposed the structures, r²SCAN+rVV10 converged them, and any other method is a single point on those. This sort of step missed our check against measurements. Against 4 measured apparent activation energies, of silanes with silica's OH and of water with Al–CH₃, with zero-point terms added, r²SCAN+rVV10 was off by 0.27 eV on average (31% of their mean size), and too low in 2. On the same structures the error was 0.26 eV (30%) in HSE06-D3(BJ), 0.28 eV (33%) in rev-vdW-DF2, 0.48 eV (56%) in RPBE. Of 5 differences over 0.3 eV between those cases, r²SCAN+rVV10 had the right sign in 3, and was off by 0.45 eV (55%) on average. One reference was measured in supercritical CO₂, and one is our slope through two measured rates. No barrier of a metal precursor, or on a nitride, was checked. As a rough test of energies, one molecule's ligand exchanges in r²SCAN+rVV10 released this share of a whole cycle's measured heat, which includes the film's condensation: 72% for Al₂O₃. These checks, and any counts of repeated searches, are from calculations in our DFT code, another code. On our DFT code's structures for 81 cases, VASP's barriers and energies differed from that code's by a mean 0.016 eV in r²SCAN+rVV10 (1.4% of their mean size), by 0.009 eV or less in HSE06-D3(BJ) and RPBE (under 1%), and by 0.031 eV in rev-vdW-DF2 (3%). In the 38 quickest of 64 cases that were repeated whole, r²SCAN+rVV10's values differed by a median 0.013 eV (1%). But three of those searches ended with another path or site, and had values up to fourfold, or 1.5 eV, apart. RPBE has no dispersion term, so can put a state that dispersion binds, as it does a large adsorbed molecule, far too high. The methods' agreement is therefore also counted without it. A value “on a cluster” is a hybrid's on the slab, corrected to the named method on a cluster that is cut from it, and so isn't independent of that hybrid's."], "members": [{"member": "NMe₂", "note": "Its first exchange was kept to paired silanols, and so may be at another site than that exchange's own record has. It lies at whichever site of one amorphous patch its own search chose, so a difference from another member can be that of their sites.", "r²SCAN+rVV10": 0.38, "CCSD(T) on a cluster": 0.44, "HSE06-D3(BJ)": 0.44, "rev-vdW-DF2": 0.36, "RPBE": 0.5, "ωB97M-V on a cluster": 0.42}, {"member": "SiH₃", "note": "Its first exchange was kept to paired silanols, and so may be at another site than that exchange's own record has. It lies at whichever site of one amorphous patch its own search chose, so a difference from another member can be that of their sites.", "r²SCAN+rVV10": 1.69, "CCSD(T) on a cluster": 2.07, "HSE06-D3(BJ)": 1.83, "rev-vdW-DF2": 1.67, "RPBE": 1.78, "ωB97M-V on a cluster": 1.97}], "agreement": {"margin": 0.03, "all methods but CCSD(T) on a cluster and RPBE and ωB97M-V on a cluster": {"on_each_member's_sign": {"agree": 2, "disagree": 0}, "on_each_pair's_order": {"agree": 1, "disagree": 0}}, "all methods": {"on_each_member's_sign": {"agree": 2, "disagree": 0}, "on_each_pair's_order": {"agree": 1, "disagree": 0}}, "HSE06-D3(BJ) against r²SCAN+rVV10": {"on_each_member's_sign": {"agree": 2, "disagree": 0}, "on_each_pair's_order": {"agree": 1, "disagree": 0}, "mean_difference": 0.1, "mean_absolute_difference_as_percent_of_the_mean_size": 9.7, "mean_absolute_difference_in_changes_between_members_as_percent_of_their_mean_size": 6.1}, "rev-vdW-DF2 against r²SCAN+rVV10": {"on_each_member's_sign": {"agree": 2, "disagree": 0}, "on_each_pair's_order": {"agree": 1, "disagree": 0}, "mean_difference": -0.02, "mean_absolute_difference_as_percent_of_the_mean_size": 1.9, "mean_absolute_difference_in_changes_between_members_as_percent_of_their_mean_size": 0.0}, "CCSD(T) on a cluster against r²SCAN+rVV10": {"on_each_member's_sign": {"agree": 2, "disagree": 0}, "on_each_pair's_order": {"agree": 1, "disagree": 0}, "mean_difference": 0.22, "mean_absolute_difference_as_percent_of_the_mean_size": 21.3, "mean_absolute_difference_in_changes_between_members_as_percent_of_their_mean_size": 24.4}, "RPBE against r²SCAN+rVV10": {"on_each_member's_sign": {"agree": 2, "disagree": 0}, "on_each_pair's_order": {"agree": 1, "disagree": 0}, "mean_difference": 0.105, "mean_absolute_difference_as_percent_of_the_mean_size": 10.1, "mean_absolute_difference_in_changes_between_members_as_percent_of_their_mean_size": 2.3}, "ωB97M-V on a cluster against r²SCAN+rVV10": {"on_each_member's_sign": {"agree": 2, "disagree": 0}, "on_each_pair's_order": {"agree": 1, "disagree": 0}, "mean_difference": 0.16, "mean_absolute_difference_as_percent_of_the_mean_size": 15.5, "mean_absolute_difference_in_changes_between_members_as_percent_of_their_mean_size": 18.3}}}, {"quantity": "the largest rise on the whole way from the reactants to the products, any desorption included, in eV", "methods_and_checks": ["Plane-wave PAW DFT on slabs in VASP 6.6.1, with no zero-point terms. A learned potential proposed the structures, r²SCAN+rVV10 converged them, and any other method is a single point on those. This sort of step missed our check against measurements. Against 4 measured apparent activation energies, of silanes with silica's OH and of water with Al–CH₃, with zero-point terms added, r²SCAN+rVV10 was off by 0.27 eV on average (31% of their mean size), and too low in 2. On the same structures the error was 0.26 eV (30%) in HSE06-D3(BJ), 0.28 eV (33%) in rev-vdW-DF2, 0.48 eV (56%) in RPBE. Of 5 differences over 0.3 eV between those cases, r²SCAN+rVV10 had the right sign in 3, and was off by 0.45 eV (55%) on average. One reference was measured in supercritical CO₂, and one is our slope through two measured rates. No barrier of a metal precursor, or on a nitride, was checked. As a rough test of energies, one molecule's ligand exchanges in r²SCAN+rVV10 released this share of a whole cycle's measured heat, which includes the film's condensation: 72% for Al₂O₃. These checks, and any counts of repeated searches, are from calculations in our DFT code, another code. On our DFT code's structures for 81 cases, VASP's barriers and energies differed from that code's by a mean 0.016 eV in r²SCAN+rVV10 (1.4% of their mean size), by 0.009 eV or less in HSE06-D3(BJ) and RPBE (under 1%), and by 0.031 eV in rev-vdW-DF2 (3%). In the 38 quickest of 64 cases that were repeated whole, r²SCAN+rVV10's values differed by a median 0.013 eV (1%). But three of those searches ended with another path or site, and had values up to fourfold, or 1.5 eV, apart. RPBE has no dispersion term, so can put a state that dispersion binds, as it does a large adsorbed molecule, far too high. The methods' agreement is therefore also counted without it. A value “on a cluster” is a hybrid's on the slab, corrected to the named method on a cluster that is cut from it, and so isn't independent of that hybrid's."], "members": [{"member": "NMe₂", "note": "Its first exchange was kept to paired silanols, and so may be at another site than that exchange's own record has. It lies at whichever site of one amorphous patch its own search chose, so a difference from another member can be that of their sites.", "r²SCAN+rVV10": 0.7, "CCSD(T) on a cluster": 0.65, "HSE06-D3(BJ)": 0.67, "rev-vdW-DF2": 0.68, "RPBE": 0.5, "ωB97M-V on a cluster": 0.68}, {"member": "SiH₃", "note": "Its first exchange was kept to paired silanols, and so may be at another site than that exchange's own record has. It lies at whichever site of one amorphous patch its own search chose, so a difference from another member can be that of their sites.", "r²SCAN+rVV10": 1.69, "CCSD(T) on a cluster": 2.07, "HSE06-D3(BJ)": 1.83, "rev-vdW-DF2": 1.67, "RPBE": 1.78, "ωB97M-V on a cluster": 1.97}], "agreement": {"margin": 0.03, "all methods but CCSD(T) on a cluster and RPBE and ωB97M-V on a cluster": {"on_each_member's_sign": {"agree": 2, "disagree": 0}, "on_each_pair's_order": {"agree": 1, "disagree": 0}}, "all methods": {"on_each_member's_sign": {"agree": 2, "disagree": 0}, "on_each_pair's_order": {"agree": 1, "disagree": 0}}, "HSE06-D3(BJ) against r²SCAN+rVV10": {"on_each_member's_sign": {"agree": 2, "disagree": 0}, "on_each_pair's_order": {"agree": 1, "disagree": 0}, "mean_difference": 0.055, "mean_absolute_difference_as_percent_of_the_mean_size": 7.1, "mean_absolute_difference_in_changes_between_members_as_percent_of_their_mean_size": 17.2}, "rev-vdW-DF2 against r²SCAN+rVV10": {"on_each_member's_sign": {"agree": 2, "disagree": 0}, "on_each_pair's_order": {"agree": 1, "disagree": 0}, "mean_difference": -0.02, "mean_absolute_difference_as_percent_of_the_mean_size": 1.7, "mean_absolute_difference_in_changes_between_members_as_percent_of_their_mean_size": 0.0}, "CCSD(T) on a cluster against r²SCAN+rVV10": {"on_each_member's_sign": {"agree": 2, "disagree": 0}, "on_each_pair's_order": {"agree": 1, "disagree": 0}, "mean_difference": 0.165, "mean_absolute_difference_as_percent_of_the_mean_size": 18.0, "mean_absolute_difference_in_changes_between_members_as_percent_of_their_mean_size": 43.4}, "RPBE against r²SCAN+rVV10": {"on_each_member's_sign": {"agree": 2, "disagree": 0}, "on_each_pair's_order": {"agree": 1, "disagree": 0}, "mean_difference": -0.055, "mean_absolute_difference_as_percent_of_the_mean_size": 12.1, "mean_absolute_difference_in_changes_between_members_as_percent_of_their_mean_size": 29.3}, "ωB97M-V on a cluster against r²SCAN+rVV10": {"on_each_member's_sign": {"agree": 2, "disagree": 0}, "on_each_pair's_order": {"agree": 1, "disagree": 0}, "mean_difference": 0.13, "mean_absolute_difference_as_percent_of_the_mean_size": 12.6, "mean_absolute_difference_in_changes_between_members_as_percent_of_their_mean_size": 30.3}}}, {"quantity": "the reaction energy, in eV", "methods_and_checks": ["Plane-wave PAW DFT on slabs in VASP 6.6.1, with no zero-point terms. A learned potential proposed the structures, r²SCAN+rVV10 converged them, and any other method is a single point on those. This sort of step missed our check against measurements. Against 4 measured apparent activation energies, of silanes with silica's OH and of water with Al–CH₃, with zero-point terms added, r²SCAN+rVV10 was off by 0.27 eV on average (31% of their mean size), and too low in 2. On the same structures the error was 0.26 eV (30%) in HSE06-D3(BJ), 0.28 eV (33%) in rev-vdW-DF2, 0.48 eV (56%) in RPBE. Of 5 differences over 0.3 eV between those cases, r²SCAN+rVV10 had the right sign in 3, and was off by 0.45 eV (55%) on average. One reference was measured in supercritical CO₂, and one is our slope through two measured rates. No barrier of a metal precursor, or on a nitride, was checked. As a rough test of energies, one molecule's ligand exchanges in r²SCAN+rVV10 released this share of a whole cycle's measured heat, which includes the film's condensation: 72% for Al₂O₃. These checks, and any counts of repeated searches, are from calculations in our DFT code, another code. On our DFT code's structures for 81 cases, VASP's barriers and energies differed from that code's by a mean 0.016 eV in r²SCAN+rVV10 (1.4% of their mean size), by 0.009 eV or less in HSE06-D3(BJ) and RPBE (under 1%), and by 0.031 eV in rev-vdW-DF2 (3%). In the 38 quickest of 64 cases that were repeated whole, r²SCAN+rVV10's values differed by a median 0.013 eV (1%). But three of those searches ended with another path or site, and had values up to fourfold, or 1.5 eV, apart. RPBE has no dispersion term, so can put a state that dispersion binds, as it does a large adsorbed molecule, far too high. The methods' agreement is therefore also counted without it. A value “on a cluster” is a hybrid's on the slab, corrected to the named method on a cluster that is cut from it, and so isn't independent of that hybrid's."], "members": [{"member": "NMe₂", "note": "Its first exchange was kept to paired silanols, and so may be at another site than that exchange's own record has. It lies at whichever site of one amorphous patch its own search chose, so a difference from another member can be that of their sites.", "r²SCAN+rVV10": 0.23, "CCSD(T) on a cluster": 0.19, "HSE06-D3(BJ)": 0.25, "rev-vdW-DF2": 0.27, "RPBE": -0.18, "ωB97M-V on a cluster": 0.22}, {"member": "SiH₃", "note": "Its first exchange was kept to paired silanols, and so may be at another site than that exchange's own record has. It lies at whichever site of one amorphous patch its own search chose, so a difference from another member can be that of their sites.", "r²SCAN+rVV10": -0.78, "CCSD(T) on a cluster": -0.84, "HSE06-D3(BJ)": -0.56, "rev-vdW-DF2": -0.66, "RPBE": -0.83, "ωB97M-V on a cluster": -0.82}], "agreement": {"margin": 0.03, "all methods but CCSD(T) on a cluster and RPBE and ωB97M-V on a cluster": {"on_each_member's_sign": {"agree": 2, "disagree": 0}, "on_each_pair's_order": {"agree": 1, "disagree": 0}}, "all methods": {"on_each_member's_sign": {"agree": 1, "disagree": 1}, "on_each_pair's_order": {"agree": 1, "disagree": 0}}, "HSE06-D3(BJ) against r²SCAN+rVV10": {"on_each_member's_sign": {"agree": 2, "disagree": 0}, "on_each_pair's_order": {"agree": 1, "disagree": 0}, "mean_difference": 0.12, "mean_absolute_difference_as_percent_of_the_mean_size": 23.8, "mean_absolute_difference_in_changes_between_members_as_percent_of_their_mean_size": 19.8}, "rev-vdW-DF2 against r²SCAN+rVV10": {"on_each_member's_sign": {"agree": 2, "disagree": 0}, "on_each_pair's_order": {"agree": 1, "disagree": 0}, "mean_difference": 0.08, "mean_absolute_difference_as_percent_of_the_mean_size": 15.8, "mean_absolute_difference_in_changes_between_members_as_percent_of_their_mean_size": 7.9}, "CCSD(T) on a cluster against r²SCAN+rVV10": {"on_each_member's_sign": {"agree": 2, "disagree": 0}, "on_each_pair's_order": {"agree": 1, "disagree": 0}, "mean_difference": -0.05, "mean_absolute_difference_as_percent_of_the_mean_size": 9.9, "mean_absolute_difference_in_changes_between_members_as_percent_of_their_mean_size": 2.0}, "RPBE against r²SCAN+rVV10": {"on_each_member's_sign": {"agree": 1, "disagree": 1}, "on_each_pair's_order": {"agree": 1, "disagree": 0}, "mean_difference": -0.23, "mean_absolute_difference_as_percent_of_the_mean_size": 45.5, "mean_absolute_difference_in_changes_between_members_as_percent_of_their_mean_size": 35.6}, "ωB97M-V on a cluster against r²SCAN+rVV10": {"on_each_member's_sign": {"agree": 2, "disagree": 0}, "on_each_pair's_order": {"agree": 1, "disagree": 0}, "mean_difference": -0.025, "mean_absolute_difference_as_percent_of_the_mean_size": 5.0, "mean_absolute_difference_in_changes_between_members_as_percent_of_their_mean_size": 3.0}}}]}